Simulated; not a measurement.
{"formula": "C10H12O4", "space_group": "P2_1/c", "property": "electric field gradients and quadrupole couplings", "method": {"name": "r²SCAN+rVV10", "program": "dft", "known_error": "In our tests on 74 crystals, 83 quadrupole couplings of various elements lay typically 10% from the measured ones, and within 25% four times in five, though small ones can be far off."}, "notes": ["The gradients are for atoms at rest. Vzz is the tensor's principal value of largest size. A coupling is the size of eQVzz/h, for the isotope's tabulated quadrupole moment Q (Stone, IAEA, INDC(NDS)-0833, 2021). A site's number counts its element's sites in the structure's order.", "Our tests had no ²H. Where water or a CH₃, NH₃ or NH₄ group turns, a measured coupling is an average, and can be far smaller.", "The remaining notes are on the crystal's structure and ground state.", "In a crystal of molecules, the gap in r²SCAN+rVV10 was typically 35 to 45% narrower than by G₀W₀ in our tests."], "caution": "Some of these results are doubtful; see the notes after them.", "structure": {"cell": {"a": 8.369, "b": 5.354, "c": 11.687, "beta": 124.03}, "sites": [["C", "4e", 0.0148, 0.0471, 0.3822], ["C", "4e", 0.0872, 0.1847, 0.6125], ["C", "4e", 0.1652, 0.1436, 0.5247], ["C", "4e", 0.3058, 0.1591, 0.0345], ["C", "4e", 0.454, 0.1368, 0.6035], ["H", "4e", 0.0147, 0.6592, 0.4324], ["H", "4e", 0.0912, 0.6959, 0.1736], ["H", "4e", 0.0823, 0.0066, 0.3269], ["H", "4e", 0.2042, 0.243, 0.7159], ["H", "4e", 0.2808, 0.0936, 0.9373], ["H", "4e", 0.3339, -0.0002, 0.1016], ["O", "4e", 0.3333, 0.5381, 0.0984], ["O", "4e", 0.3773, 0.6105, 0.8483]], "relaxed_in": "r²SCAN+rVV10", "starting_structure": "a measured one from the Crystallography Open Database"}, "values": {"sites": {"C1": {"Vzz_1e21_V_per_m2": -0.85, "asymmetry": 0.76}, "C2": {"Vzz_1e21_V_per_m2": -0.7, "asymmetry": 0.65}, "C3": {"Vzz_1e21_V_per_m2": 4.95, "asymmetry": 0.21}, "C4": {"Vzz_1e21_V_per_m2": 0.97, "asymmetry": 0.74}, "C5": {"Vzz_1e21_V_per_m2": 3.57, "asymmetry": 0.95}, "H1": {"Vzz_1e21_V_per_m2": 2.75, "asymmetry": 0.03, "isotope": "2H", "quadrupole_coupling_size_MHz": 0.19, "highest_NQR_line_MHz": 0.144}, "H2": {"Vzz_1e21_V_per_m2": 2.63, "asymmetry": 0.02, "isotope": "2H", "quadrupole_coupling_size_MHz": 0.182, "highest_NQR_line_MHz": 0.137}, "H3": {"Vzz_1e21_V_per_m2": 2.71, "asymmetry": 0.04, "isotope": "2H", "quadrupole_coupling_size_MHz": 0.187, "highest_NQR_line_MHz": 0.143}, "H4": {"Vzz_1e21_V_per_m2": 2.69, "asymmetry": 0.04, "isotope": "2H", "quadrupole_coupling_size_MHz": 0.186, "highest_NQR_line_MHz": 0.141}, "H5": {"Vzz_1e21_V_per_m2": 2.78, "asymmetry": 0.03, "isotope": "2H", "quadrupole_coupling_size_MHz": 0.192, "highest_NQR_line_MHz": 0.145}, "H6": {"Vzz_1e21_V_per_m2": 2.72, "asymmetry": 0.03, "isotope": "2H", "quadrupole_coupling_size_MHz": 0.188, "highest_NQR_line_MHz": 0.142}, "O1": {"Vzz_1e21_V_per_m2": 12.3, "asymmetry": 0.62, "Vzz_axis": "at 47° to its shortest bond (to C)", "isotope": "17O", "quadrupole_coupling_size_MHz": 7.61, "highest_NQR_line_MHz": 2.14}, "O2": {"Vzz_1e21_V_per_m2": -12.8, "asymmetry": 0.06, "Vzz_axis": "at 90° to its shortest bond (to C)", "isotope": "17O", "quadrupole_coupling_size_MHz": 7.9, "highest_NQR_line_MHz": 2.37}}}, "ground_state": {"method": "r²SCAN+rVV10", "program": "dft", "energy_above_hull_meV_per_atom": 193, "magnetic_order": "none"}, "notes_on_the_results": {"notes": ["By Löwdin's projections, O1's p orbital along the axis of Vzz holds 1.32 electrons, and the two across it 1.67 each on average; O2's p orbital along the axis of Vzz holds 1.78 electrons, and the two across it 1.49 each on average. These counts move charge from anions to cations, so they compare only between sites with like neighbours, and to about 0.03 electron. In our tests such counts followed large changes of a gradient, but not always those of about 10%.", "Where the asymmetry is near 1, Vzz's sign and axis say little.", "The remaining notes are on the crystal's structure and ground state.", "Its volume ends 7% smaller than in the measured structure from which it began. The calculation leaves out thermal and zero-point expansion."]}, "run_times": {"this_property": ["r²SCAN+rVV10 single point with electric field gradients (52 atoms, 96 k-points): 19 s on 16 vCPUs (Intel Xeon).", "r²SCAN+rVV10 single point (52 atoms, 96 k-points): 26 s on 16 vCPUs (Intel Xeon).", "Together these used 12 vCPU-minutes."]}}